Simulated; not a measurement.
{"property": "XPS core-level shifts at a defect", "host": "rock-salt MgO", "formula": "MgO", "space_group": "Fm-3m", "defect": "Pt on a site of Mg", "symbol": "Pt_Mg(-2)", "charge": -2, "series": ["Core-level shifts of Pt in rock-salt MgO", "Core-level shifts of the host's atoms around a guest on a site of Mg in rock-salt MgO"], "method": "Every value is calculated by DFT, and not measured, in the plane-wave PAW program VASP 6.6.1. The cell has 160 sites, on a lattice from r²SCAN in our DFT code, with one mean-value k-point, a cutoff of 410 eV and the PAW files Mg_GW, O and Pt. The start is the lowest state of this charge in an earlier search of many sites, shapes and spins, in r²SCAN and HSE06. Its relaxation is in the meta-GGA r²SCAN, as a closed shell. That state's bonds, charges and core levels are used to choose at most three atoms, within 5.5 Å of the defect. On that structure, r²SCAN, the screened hybrid HSE06 and the GGA PBEsol give each one's binding energy as the difference of two total energies (ΔSCF), without and with a whole core hole. Its electron leaves the cell, the valence electrons relax, and the atoms and the other core electrons are held. The hole has no spin, and there is no spin–orbit coupling. Such an energy holds a constant of the PAW file, so only its shift is given, from a reference in the same supercell. Our own code aligns each cell with the perfect one by its far atoms' core levels, and takes out the potential of a charged defect's images, as Kumagai and Oba's point charges (Phys. Rev. B 89, 195205) in the crystal's calculated static permittivity. Bader charges are from critic2, with the smooth valence density summed in the whole density's basins, so they can differ from all-electron ones. The warm-ups start from neutral atoms' density, which in a charged cell draws a harmless warning from VASP's mixer (BRMIX).", "definitions": "A positive shift is to a higher binding energy. It's that between two peaks of one sample, with one Fermi level, in the limit of few defects. A defect that moves the Fermi level also moves all the peaks together, which isn't counted. A charged defect's own potential is counted, with no screening by free carriers or by a nearby defect of the other sign. The initial-state part is from the Kohn–Sham core level in the ground state, and the screening part is the rest, which is negative where the electrons screen the hole better than at the reference. The final state is the one that an SCF with a closed shell reached, and there are no satellites, widths or intensities. Few atoms lie beside a dilute defect, so a shift doesn't show that its peak could be seen. A small v is a vacancy.", "lab_check": "This method missed its lab check, whose mark was a mean miss of 25%. On 36 shifts of a host's atom with one or two known bonds changed, r²SCAN's mean miss was 0.63 eV, or 56% of the measured shifts' mean size (59% in HSE06 and 52% in PBEsol). Of the 34 that were measured at 0.3 eV or more, it gave 33 the right sign and 1 almost no shift, but it gave the smaller shift of Si–H in silicon the wrong sign. All are lines of O, C, Si, Ge or As, so no metal's line was checked, and none was measured at a lone defect in a bulk crystal. They are of the same bond at a surface, at an interface or in a film, where its strain, screening and charge differ. Our shift was too large in 13 of the 14 where our defect was charged (mostly O–H), and too small in 15 of the 22 where it was neutral. On 6 shifts between two forms of a guest, mostly in heavily doped or implanted samples, r²SCAN's mean miss was 2.55 eV (89%), with every sign right. Most of that miss is from two shifts in SiO₂ between forms of opposite charge, which it made about 2.5 times too large.", "known_error": "In our tests in r²SCAN, a cell about twice as large moved 35 shifts at 16 charged defects by a mean 0.02 eV (1.5% of their mean size) and at most 0.08, and 12 shifts at 6 neutral ones by a mean 0.04 eV (6%) and at most 0.15, at a deep defect in silicon. A cutoff of 600 eV with harder PAW files for the light elements moved 20 shifts by a mean 0.01 eV (0.7%). Like atoms' core levels in the perfect cells differ by up to 0.04 eV, and mostly by under 0.01, so a shift of under 0.1 eV means little. Searching 47 defects again, with three times the random moves, found a state that was over 0.1 eV lower at 5 of their 154 stable charges (3%), all in oxides.", "notes": ["In our test on one pair of gas molecules, the frozen core of this PAW file for Mg made the Mg 2p shift 13% larger than all-electron ΔSCF's in PySCF."], "lines": [{"line": "Pt 4f", "atom": "Pt1", "which": "the defect's own Pt", "neighbours_in_r²SCAN": "4 O at 2.03 to 2.56 Å and 5 Mg at 2.34 to 2.60 Å", "Bader_charge_in_r²SCAN_e": -0.41, "against": "the line of Pt_Mg(+2) in the same crystal", "shift_eV": {"r²SCAN": -7.41, "HSE06": -8.0, "PBEsol": -6.89}, "agreement_between_methods": "The three methods agree on the sign. They span 1.11 eV, or 15% of their mean size.", "parts_in_r²SCAN_eV": {"initial_state": -7.88, "screening": 0.47}, "alignment_and_images_included_in_r²SCAN_eV": -1.44, "reference_sites_in_r²SCAN": [{"neighbours": "6 O at 2.05 Å", "Bader_charge_e": 1.37}]}, {"line": "Mg 2p", "atom": "Mg4", "which": "the Mg whose bonds the defect changes most, or one of several such, which is on or near a site of its own, 2.3 Å from the nearest part of the defect", "neighbours_in_r²SCAN": "4 O at 1.98 to 2.17 Å and 1 Pt at 2.34 Å", "Bader_charge_in_r²SCAN_e": 1.62, "against": "the line of Mg in the perfect crystal", "shift_eV": {"r²SCAN": -1.29, "HSE06": -1.26, "PBEsol": -1.22}, "agreement_between_methods": "The three methods agree on the sign. They span 0.07 eV, or 6% of their mean size.", "parts_in_r²SCAN_eV": {"initial_state": -0.91, "screening": -0.38}, "alignment_and_images_included_in_r²SCAN_eV": -0.61, "reference_sites_in_r²SCAN": [{"neighbours": "6 O at 2.10 Å", "Bader_charge_e": 1.67}]}, {"line": "O 1s", "atom": "O3", "which": "the O whose bonds the defect changes most, or one of several such, which is on or near a site of its own, 2.0 Å from the nearest part of the defect", "neighbours_in_r²SCAN": "4 Mg at 1.90 to 2.13 Å and 1 Pt at 2.03 Å", "Bader_charge_in_r²SCAN_e": -1.45, "against": "the line of O in the perfect crystal", "shift_eV": {"r²SCAN": -1.37, "HSE06": -1.31, "PBEsol": -1.23}, "agreement_between_methods": "The three methods agree on the sign. They span 0.14 eV, or 11% of their mean size.", "parts_in_r²SCAN_eV": {"initial_state": -1.03, "screening": -0.34}, "alignment_and_images_included_in_r²SCAN_eV": -0.61, "reference_sites_in_r²SCAN": [{"neighbours": "6 Mg at 2.10 Å", "Bader_charge_e": -1.67}]}], "structure_in_r²SCAN": {"shape": "One Pt lies 0.88 Å from a 6-fold site of Mg, with 4 O at 2.03 to 2.56 Å and 5 Mg at 2.34 to 2.60 Å.", "largest_force_eV_per_Å": 0.03, "triplet_above_the_closed_shell_at_this_structure_and_k_point_eV": 3.16, "nearest_and_most_shifted_atoms": {"columns": "atom, x, y and z (Å from the defect's middle), Bader charge (e), and initial-state shift (eV; Mg 2p, O 1s and Pt 4f) from its own site in the perfect crystal, or for one of the defect's own atoms from its reference", "rows": ["Pt1 0.000 0.000 0.000 -0.41 -7.88", "O2 -0.962 -1.786 0.002 -1.45 -1.02", "O3 1.785 0.965 0.001 -1.45 -1.03", "Mg4 1.656 -1.657 0.004 +1.62 -0.91", "O5 -0.674 0.680 -2.372 -1.61 -1.65", "O6 -0.682 0.680 2.370 -1.61 -1.66", "Mg7 1.438 0.618 2.078 +1.67 -0.64", "Mg8 -0.614 -1.441 -2.077 +1.67 -0.64", "Mg9 1.442 0.621 -2.076 +1.67 -0.64", "Mg10 -0.620 -1.441 2.078 +1.67 -0.64", "O11 -2.903 0.633 -0.003 -1.64 -1.48", "O12 -0.631 2.905 -0.001 -1.64 -1.48", "O13 1.560 -1.559 -2.166 -1.67 -0.84", "O14 1.558 -1.560 2.169 -1.67 -0.85", "Mg15 -2.824 -1.425 -0.001 +1.66 -1.14", "Mg16 1.427 2.828 0.000 +1.66 -1.15", "Mg17 -0.634 0.626 4.276 +1.66 -1.07", "Mg18 -0.620 0.628 -4.278 +1.66 -1.06"]}, "references": {"Pt_Mg(+2)": "One Pt lies on a 6-fold site of Mg, with 6 O at 2.05 Å."}, "primitive_cell_Å": ["2.1019 -2.1019 0.0000", "-2.1019 0.0000 -2.1019", "2.1019 2.1019 0.0000"], "supercell_matrix": [[1, 4, 5], [-1, -2, 3], [3, -2, -1]], "nearest_image_Å": 12.6}, "run_times": ["r²SCAN relaxation in VASP, with core levels and a triplet's single point, 2 runs (160 atoms): 506 to 584 s each on 16 vCPUs (AMD EPYC, Intel Xeon).", "r²SCAN relaxation of the perfect cell in VASP, with core levels and Bader charges (160 atoms): 262 s on 16 vCPUs (AMD EPYC).", "r²SCAN single point in VASP, and its Bader charges in critic2, 3 runs (160 atoms): 154 to 300 s each on 16 vCPUs (AMD EPYC).", "r²SCAN single points without a core hole and with each, in VASP, from a semilocal warm-up, 4 runs (160 atoms): 244 to 847 s each on 16 vCPUs (AMD EPYC).", "HSE06 single point without a core hole, in VASP, from a semilocal warm-up, 3 runs (160 atoms): 462 to 746 s each on 16 vCPUs (AMD EPYC).", "HSE06 single point with a core hole, in VASP, from a semilocal warm-up, 6 runs (160 atoms): 408 to 796 s each on 16 vCPUs (AMD EPYC, Intel Xeon).", "PBEsol single points without a core hole and with each, in VASP, from a semilocal warm-up, 4 runs (160 atoms): 115 to 262 s each on 16 vCPUs (AMD EPYC).", "PBEsol single point without a core hole, in VASP, from a semilocal warm-up (160 atoms): 59 s on 16 vCPUs (AMD EPYC)."]}